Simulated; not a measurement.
{"formula": "C6H10HgO2", "space_group": "P2_1/c", "property": "electric field gradients and quadrupole couplings", "method": {"name": "r²SCAN+rVV10", "program": "dft", "known_error": "These runs use's own PAW data, which differ from the ground state's."}, "notes": ["The gradients are for atoms at rest. Vzz is the tensor's principal value of largest size. A coupling is the size of eQVzz/h, for the isotope's tabulated quadrupole moment Q (Stone, IAEA, INDC(NDS)-0833, 2021). A site's number counts its element's sites in the structure's order.", "Spin–orbit coupling is left out, which can move the gradients at and beside Hg. In our tests it moved some heavy elements' by next to nothing, and Bi's in Bi₂Se₃ by over half.", "We haven't compared a gradient at Hg with measurement, so the known error doesn't cover it.", "Our tests had no ²H. Where water or a CH₃, NH₃ or NH₄ group turns, a measured coupling is an average, and can be far smaller.", "The remaining notes are on the crystal's structure and ground state.", "In a crystal of molecules, the gap in r²SCAN+rVV10 was typically 35 to 45% narrower than by G₀W₀ in our tests."], "caution": "Some of these results are doubtful; see the notes after them.", "values": {"sites": {"Hg": {"Vzz_1e21_V_per_m2": -90.6, "asymmetry": 0.13, "Vzz_axis": "towards a neighbouring C", "isotope": "201Hg", "quadrupole_coupling_size_MHz": 848, "highest_NQR_line_MHz": 425}, "H1": {"Vzz_1e21_V_per_m2": 2.75, "asymmetry": 0.06, "isotope": "2H", "quadrupole_coupling_size_MHz": 0.19, "highest_NQR_line_MHz": 0.145}, "H2": {"Vzz_1e21_V_per_m2": 2.75, "asymmetry": 0.07, "isotope": "2H", "quadrupole_coupling_size_MHz": 0.19, "highest_NQR_line_MHz": 0.146}, "H3": {"Vzz_1e21_V_per_m2": 2.77, "asymmetry": 0.05, "isotope": "2H", "quadrupole_coupling_size_MHz": 0.192, "highest_NQR_line_MHz": 0.146}, "H4": {"Vzz_1e21_V_per_m2": 2.59, "asymmetry": 0.05, "isotope": "2H", "quadrupole_coupling_size_MHz": 0.179, "highest_NQR_line_MHz": 0.136}, "H5": {"Vzz_1e21_V_per_m2": 2.74, "asymmetry": 0.04, "isotope": "2H", "quadrupole_coupling_size_MHz": 0.19, "highest_NQR_line_MHz": 0.144}, "H6": {"Vzz_1e21_V_per_m2": 2.74, "asymmetry": 0.07, "isotope": "2H", "quadrupole_coupling_size_MHz": 0.19, "highest_NQR_line_MHz": 0.146}, "H7": {"Vzz_1e21_V_per_m2": 2.65, "asymmetry": 0.02, "isotope": "2H", "quadrupole_coupling_size_MHz": 0.183, "highest_NQR_line_MHz": 0.139}, "H8": {"Vzz_1e21_V_per_m2": 2.61, "asymmetry": 0.03, "isotope": "2H", "quadrupole_coupling_size_MHz": 0.18, "highest_NQR_line_MHz": 0.137}, "H9": {"Vzz_1e21_V_per_m2": 2.69, "asymmetry": 0.03, "isotope": "2H", "quadrupole_coupling_size_MHz": 0.186, "highest_NQR_line_MHz": 0.141}, "H10": {"Vzz_1e21_V_per_m2": 2.74, "asymmetry": 0.02, "isotope": "2H", "quadrupole_coupling_size_MHz": 0.189, "highest_NQR_line_MHz": 0.143}, "C1": {"Vzz_1e21_V_per_m2": 0.64, "asymmetry": 0.54}, "C2": {"Vzz_1e21_V_per_m2": 5.57, "asymmetry": 0.2}, "C3": {"Vzz_1e21_V_per_m2": -0.58, "asymmetry": 0.89}, "C4": {"Vzz_1e21_V_per_m2": 0.51, "asymmetry": 0.66}, "C5": {"Vzz_1e21_V_per_m2": 5.52, "asymmetry": 0.15}, "C6": {"Vzz_1e21_V_per_m2": -0.66, "asymmetry": 0.58}, "O1": {"Vzz_1e21_V_per_m2": -15.6, "asymmetry": 0.04, "isotope": "17O", "quadrupole_coupling_size_MHz": 9.66, "highest_NQR_line_MHz": 2.9}, "O2": {"Vzz_1e21_V_per_m2": -16.8, "asymmetry": 0.1, "isotope": "17O", "quadrupole_coupling_size_MHz": 10.4, "highest_NQR_line_MHz": 3.11}}}, "structure": {"cell": {"a": 8.73, "b": 8.93, "c": 9.352, "beta": 101.43}, "sites": [["Hg", "4e", 0.0944, 0.2094, 0.4129], ["H", "4e", 0.0362, 0.6241, 0.8109], ["H", "4e", 0.1719, 0.7604, 0.7633], ["H", "4e", 0.2125, 0.533, 0.0656], ["H", "4e", 0.2403, 0.5481, 0.4417], ["H", "4e", 0.26, 0.7281, 0.5283], ["H", "4e", 0.3474, 0.0483, 0.4624], ["H", "4e", 0.3825, 0.5781, 0.6006], ["H", "4e", 0.4379, 0.1781, 0.0476], ["H", "4e", 0.4237, 0.7006, 0.851], ["H", "4e", 0.5088, 0.6596, 0.2572], ["C", "4e", 0.0897, 0.6705, 0.7247], ["C", "4e", 0.1517, 0.5572, 0.6393], ["C", "4e", 0.2636, 0.6075, 0.5457], ["C", "4e", 0.2697, 0.0687, 0.5386], ["C", "4e", 0.344, 0.1516, 0.6691], ["C", "4e", 0.4686, 0.2375, 0.1513], ["O", "4e", 0.1162, 0.0768, 0.1419], ["O", "4e", 0.3087, 0.1318, 0.7891]], "relaxed_in": "r²SCAN+rVV10", "starting_structure": "a measured one from the Crystallography Open Database"}, "ground_state": {"method": "r²SCAN+rVV10", "program": "dft", "energy_above_hull_meV_per_atom": 182, "magnetic_order": "none"}, "notes_on_the_results": {"notes": ["Among the atoms of Hg, Vzz lies along 2 different directions.", "Where the asymmetry is near 1, Vzz's sign and axis say little.", "The remaining notes are on the crystal's structure and ground state.", "Its volume ends 7% smaller than in the measured structure from which it began. The calculation leaves out thermal and zero-point expansion."]}, "run_times": {"this_property": ["r²SCAN+rVV10 single point with electric field gradients (76 atoms, 60 k-points): 47 s on 4 vCPUs (Intel Xeon)."]}}